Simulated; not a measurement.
{"formula": "YPd3Ag2", "space_group": "Cmmm", "property": "Bader charges", "method": {"name": "r²SCAN, with Bader's analysis of the density", "program": "our DFT code", "known_error": "In our tests on over 100 crystals, our DFT code's and VASP's mean charges of an element differed by 0.01 e in the median, and by about 0.3 e at most, in perchlorates, where our DFT code's match a calculation with all the electrons."}, "notes": ["Sites are numbered by element in the order of the structure's list, and are given only where an element's atoms differ by 0.05 e or more.", "A Bader charge is not an oxidation state: in a salt it's usually smaller, and in an alloy it also counts how the atoms share the space.", "Our own script averages the atoms' charges, and gives any maximum of the density on a bond between two like atoms of a non-metal or metalloid to those atoms.", "Electrons between the atoms, as in an electride, count as an atom's unless the density has a maximum there."], "structure": {"cell": {"a": 4.188, "b": 12.624, "c": 3.927}, "sites": [["Y", "2a", 0, 0, 0], ["Pd", "2c", 0.5, 0, 0.5], ["Pd", "4j", 0, 0.1688, 0.5], ["Ag", "4i", 0, 0.329, 0]], "relaxed_in": "r²SCAN", "starting_structure": "a calculated one from the Alexandria database"}, "values": {"mean_charges_e": {"Y": 1.74, "Pd": -0.51, "Ag": -0.1}, "charges_of_unlike_sites_e": {"Pd1": -0.66, "Pd2": -0.44}, "mean_basin_volumes_Å3": {"Y": 13.5, "Pd": 18.7, "Ag": 17.2}}, "ground_state": {"method": "r²SCAN", "program": "our DFT code", "energy_above_hull_meV_per_atom": 72, "magnetic_order": "none"}, "run_times": {"this_property": ["Our DFT code, r²SCAN single point with Bader charges (6 atoms, 864 k-points): 31 s on 4 vCPUs (Intel Xeon)."]}}